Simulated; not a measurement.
{"formula": "LaPt3Al6", "space_group": "P2_1/m", "property": "electric field gradients and quadrupole couplings", "method": {"name": "r²SCAN", "program": "dft", "known_error": "These runs use's own PAW data, which differ from the ground state's."}, "notes": ["The gradients are for atoms at rest. Vzz is the tensor's principal value of largest size. A coupling is the size of eQVzz/h, for the isotope's tabulated quadrupole moment Q (Stone, IAEA, INDC(NDS)-0833, 2021). A site's number counts its element's sites in the structure's order.", "Spin–orbit coupling is left out, which can move the gradients at and beside Pt. In our tests it moved some heavy elements' by next to nothing, and Bi's in Bi₂Se₃ by over half."], "caution": "Some of these results are doubtful; see the notes after them.", "values": {"sites": {"La": {"Vzz_1e21_V_per_m2": 5.19, "asymmetry": 0.52, "isotope": "139La", "quadrupole_coupling_size_MHz": 25.9, "highest_NQR_line_MHz": 5.38}, "Pt1": {"Vzz_1e21_V_per_m2": 11.3, "asymmetry": 0.23, "Vzz_axis": "at 58° to its shortest bond (to Al)"}, "Pt2": {"Vzz_1e21_V_per_m2": 17.3, "asymmetry": 0.36, "Vzz_axis": "at 64° to its shortest bond (to Al)"}, "Pt3": {"Vzz_1e21_V_per_m2": -4.73, "asymmetry": 0.74, "Vzz_axis": "at 13° to its shortest bond (to Al)"}, "Al1": {"Vzz_1e21_V_per_m2": 4.07, "asymmetry": 0.29, "isotope": "27Al", "quadrupole_coupling_size_MHz": 14.4, "highest_NQR_line_MHz": 4.26}, "Al2": {"Vzz_1e21_V_per_m2": -1.13, "asymmetry": 0.08, "isotope": "27Al", "quadrupole_coupling_size_MHz": 3.99, "highest_NQR_line_MHz": 1.19}, "Al3": {"Vzz_1e21_V_per_m2": 2.67, "asymmetry": 0.7, "isotope": "27Al", "quadrupole_coupling_size_MHz": 9.47, "highest_NQR_line_MHz": 2.63}, "Al4": {"Vzz_1e21_V_per_m2": 0.51, "asymmetry": 0.37, "isotope": "27Al", "quadrupole_coupling_size_MHz": 1.82, "highest_NQR_line_MHz": 0.533}, "Al5": {"Vzz_1e21_V_per_m2": 2.57, "asymmetry": 0.32, "isotope": "27Al", "quadrupole_coupling_size_MHz": 9.1, "highest_NQR_line_MHz": 2.68}, "Al6": {"Vzz_1e21_V_per_m2": 1.95, "asymmetry": 0.08, "isotope": "27Al", "quadrupole_coupling_size_MHz": 6.92, "highest_NQR_line_MHz": 2.07}}}, "structure": {"cell": {"a": 8.876, "b": 4.301, "c": 9.546, "beta": 91.94}, "sites": [["La", "2e", 0.0515, 0.25, 0.302], ["Pt", "2e", 0.179, 0.25, 0.8955], ["Pt", "2e", 0.3982, 0.25, 0.1584], ["Pt", "2e", 0.714, 0.25, 0.4793], ["Al", "2e", 0.2123, 0.25, 0.6315], ["Al", "2e", 0.4307, 0.25, 0.4248], ["Al", "2e", 0.4655, 0.25, 0.9102], ["Al", "2e", 0.6857, 0.25, 0.2074], ["Al", "2e", 0.6964, 0.25, 0.7385], ["Al", "2e", 0.8939, 0.25, 0.9682]], "relaxed_in": "r²SCAN", "starting_structure": "a calculated one from the Alexandria database"}, "ground_state": {"method": "r²SCAN", "program": "dft", "energy_above_hull_meV_per_atom": 79, "magnetic_order": "none"}, "notes_on_the_results": {"notes": ["At Pt3, a coarser mesh of k-points changes the gradient by 10%.", "By Löwdin's projections in the DFT code, Pt1's d orbitals hold 9.02 electrons, and dxy + dx²−y² − (dxz + dyz)/2 − dz² is −0.06, with z along the axis of Vzz; Pt2's d orbitals hold 9.03 electrons, and dxy + dx²−y² − (dxz + dyz)/2 − dz² is −0.05, with z along the axis of Vzz; Pt3's d orbitals hold 9.00 electrons, and dxy + dx²−y² − (dxz + dyz)/2 − dz² is +0.02, with z along the axis of Vzz. These counts move charge from anions to cations, so they compare only between sites with like neighbours, and to about 0.03 electron. A positive imbalance makes Vzz more positive, but uneven p orbitals, which aren't counted, often outweigh it.", "The gradient at Pt1, Pt2 and Pt3 is what is left of large parts that cancel.", "At La, Al1, Al2, Al3, Al4, Al5 and Al6, a coarser mesh of k-points may change the gradient by up to a quarter, or by 0.04 × 10²¹ V/m² where it is small.", "We haven't compared a gradient at Pt1, Pt2 and Pt3 with measurement, so the known error doesn't cover it."]}, "run_times": {"this_property": ["r²SCAN single point with electric field gradients (20 atoms, 550 k-points): 67 s on 16 vCPUs (Intel Xeon).", "r²SCAN single point with electric field gradients on a coarser k-mesh as a check (20 atoms, 252 k-points): 2.3 min on 4 vCPUs (Intel Xeon).", "r²SCAN single point (20 atoms, 252 k-points): 24 s on 16 vCPUs (AMD EPYC).", "Together these used 33 vCPU-minutes."]}}